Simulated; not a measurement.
{"formula": "NaLiSnBr4", "space_group": "Imma", "property": "Bader charges", "method": {"name": "r²SCAN+rVV10, with Bader's analysis of the density", "program": "our DFT code", "known_error": "In our tests on over 100 crystals, our DFT code's and VASP's mean charges of an element differed by 0.01 e in the median, and by about 0.3 e at most, in perchlorates, where our DFT code's match a calculation with all the electrons."}, "notes": ["Sites are numbered by element in the order of the structure's list, and are given only where an element's atoms differ by 0.05 e or more.", "A Bader charge is not an oxidation state: in a salt it's usually smaller, and in an alloy it also counts how the atoms share the space.", "Our own script averages the atoms' charges, and gives any maximum of the density on a bond between two like atoms of a non-metal or metalloid to those atoms.", "The values leave out spin–orbit coupling.", "The remaining notes are on the crystal's structure and ground state.", "The gap of a halide in r²SCAN+rVV10 is typically 25 to 35% too narrow, by our tests."], "structure": {"cell": {"a": 8.241, "b": 8.453, "c": 11.825}, "sites": [["Na", "4c", 0.25, 0.25, 0.25], ["Li", "4e", 0, 0.25, 0.6406], ["Sn", "4a", 0, 0, 0], ["Br", "8h", 0, 0.0056, 0.2496], ["Br", "8i", 0.2428, 0.25, 0.4998]], "relaxed_in": "r²SCAN+rVV10", "starting_structure": "a calculated one from the Alexandria database"}, "values": {"mean_charges_e": {"Na": 0.87, "Li": 0.9, "Sn": 1.19, "Br": -0.74}, "charges_of_unlike_sites_e": {"Br1": -0.78, "Br2": -0.71}, "mean_basin_volumes_Å3": {"Na": 9.4, "Li": 4.1, "Sn": 23.3, "Br": 41.9}}, "ground_state": {"method": "r²SCAN+rVV10", "program": "our DFT code", "energy_above_hull_meV_per_atom": 37, "magnetic_order": "none"}, "run_times": {"this_property": ["Our DFT code, r²SCAN+rVV10 single point with Bader charges (14 atoms, 5×5×5 k-mesh): 20 s on 16 vCPUs (Intel Xeon)."]}}